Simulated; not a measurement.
{"title": "The residual resistivity of Al6Re (space group Cmcm) with Re on sites of Al, 6.1 for each 100 of all its sites, which is 7% of its Al sites", "composition, at.%": {"Al": 79.6, "Re": 20.4}, "the perfect crystal": "Al6Re (space group Cmcm), Cmcm (63)", "series": ["The residual resistivity of Al6Re (space group Cmcm) with Re on sites of Al", "The residual resistivity of Al6Re (space group Cmcm) with defects, about 6 for each 100 of all the crystal's sites", "The residual resistivity of aluminides with the other element on sites of Al, about 6 for each 100 of all the crystal's sites"], "method": "The Kubo–Greenwood formula, summed by our own script on the levels and velocities of plane-wave PAW DFT in VASP 6.6.1, in r²SCAN, PBEsol and LDA, all on structures that PBEsol relaxed at 400 eV on 2×2×2 k-points. Each method has one self-consistent run on each cell, on 8 other inequivalent k-points, at 400 eV, with a Gaussian smearing of 0.1 eV and the PBE PAW datasets Al and Re. The runs have no spin, and no moments were tried. A periodic cell conducts perfectly by itself, so each one's conductivity, as a mean over directions, was summed with an added scattering rate η of 0.1 to 0.5 eV (a Lorentzian's half width), and fitted to 1/(ρ + aη) + cη. The result is the cells' mean ρ, and the extrapolation is our own. The atoms are at rest, so it leaves out phonons, as well as grain boundaries, surfaces, spin–orbit coupling and localisation beyond the cell.", "structures found by": "Three supercells of different shapes each had 168 Al and 28 Re sites. In each, 12 random Al atoms were replaced by Re. Each cell was shaken and relaxed on the learned potential PET-MAD, and PBEsol then relaxed its atoms and its cell. The disorder is frozen in, and wasn't annealed. We didn't calculate whether the crystal would hold so much, or would hold it in this form, so a real film may instead have other defects, clusters or a second phase.", "our tests": "We compared about 680 of our results with about 3 defects for each 100 sites, in PBEsol, with the dilute limit by another method and program, which they needn't match exactly. In hosts with ample carriers, about 530 defects with no spin gave a median of 0.99 times that limit, with four fifths between 0.78 and 1.22 times, and all between 0.3 and 2.5. Another 70 weak scatterers, whose limit is under 5 µΩ·cm, gave 0.8 to 2.3 times, and 34 that were run with spin 0.2 to 1.9. In semimetals and other hosts with few carriers, 46 gave 0.1 to 3.3 times. That leaves out the cases that we call unresolved and ten whose guests lay in another place, and no larger amount was compared. The functionals share these errors, so their spread is no bound on them.", "lab check": "This method narrowly passed its lab check on crystals. r²SCAN (or PBEsol, for three with moments) was off by a factor of 1.32 on average, where our limit for passing is 1.35, against the measured residual resistivities of 21 crystals with 2 to 26% of vacancies or solutes. It gave 0.6 to 1.3 times the measured value, but 3.5 times for one nitride whose perfect crystal is unstable. It put in the right order all ten pairs that differ only in amount, and whose measured values differ by over 20%. None had interstitials or exchanged atoms, and none was of NiAl, TiN, Ru, Mo, Rh or Ir.", "doubts": ["Some of these results are doubtful; see the notes after them."], "results": {"r²SCAN": {"the residual resistivity, in µΩ·cm": 269, "the same from each cell alone, µΩ·cm": [281, 292, 235], "the same from η of 0.2 to 0.6 eV, µΩ·cm": 270, "the same for the perfect crystal, which should give zero, µΩ·cm": 10.0, "states at the Fermi level, per eV and atom": 0.29, "the perfect crystal's states there": 0.21}, "PBEsol": {"the residual resistivity, in µΩ·cm": 257, "the same from each cell alone, µΩ·cm": [265, 279, 227], "the same from η of 0.2 to 0.6 eV, µΩ·cm": 257, "the same for the perfect crystal, which should give zero, µΩ·cm": 11.2, "states at the Fermi level, per eV and atom": 0.32, "the perfect crystal's states there": 0.22}, "LDA": {"the residual resistivity, in µΩ·cm": 255, "the same from each cell alone, µΩ·cm": [262, 278, 226], "the same from η of 0.2 to 0.6 eV, µΩ·cm": 255, "the same for the perfect crystal, which should give zero, µΩ·cm": 10.8, "states at the Fermi level, per eV and atom": 0.32, "the perfect crystal's states there": 0.23}}, "the methods' range, as % of their mean": 5, "the resistivity over the number of defects for each 100 of all the sites, µΩ·cm": {"r²SCAN": 44, "PBEsol": 42, "LDA": 42}, "each element's rough share of the states at the Fermi level within the atoms' spheres, in r²SCAN, %": {"Al": 23, "Re": 77}, "the relaxed cells, in PBEsol": {"density, g/cm³": 6.24, "the perfect crystal's density, g/cm³": 5.14, "swelling over the perfect crystal with as many sites, % by volume (unsure by 0.5 points or more)": -1.4, "the largest principal strain of any cell against the perfect crystal, at equal volumes, % (unsure by up to 2 points)": 1.5, "rms move of the atoms from their sites, Å": 0.22, "shortest and typical distance from an atom of the first element to the nearest of the second, Å": {"Re–Re": [2.44, 2.69], "Re–Al": [2.45, 2.52], "Al–Al": [2.47, 2.68]}}, "the first cell": {"vectors, Å": [[7.556, 6.61, -8.819], [-11.44, 3.298, -8.914], [0.058, 13.169, 8.831]], "atoms, Å": [["Al", -5.06, 13.26, -0.08], ["Al", -2.35, 13.22, 4.39], ["Al", -2.43, 13.0, 0.0], ["Al", 2.4, 19.8, -4.43], ["Al", -3.74, 15.55, 0.92], ["Al", 3.81, 17.28, -1.23], ["Al", -3.76, 15.49, 3.69], ["Al", -2.41, 11.17, 2.23], ["Al", 2.35, 8.53, -11.08], ["Al", -5.1, 11.17, 2.18], ["Al", -2.43, 1.94, -2.18], ["Al", -1.27, 16.51, -8.89], ["Al", 1.36, 16.64, -4.48], ["Al", -6.15, 9.71, -0.04], ["Al", -1.32, 16.43, -4.49], ["Al", 0.13, 14.07, -3.57], ["Al", -7.46, 12.31, 0.77], ["Al", 0.0, 14.12, -0.91], ["Al", -0.07, 18.92, -5.42], ["Al", 1.4, 14.54, -6.6], ["Al", -1.34, 18.43, -2.17], ["Al", -1.33, 14.58, -6.66], ["Al", 1.44, 18.37, -2.3], ["Al", -1.3, 16.54, -0.03], ["Al", 1.34, 3.36, -4.37], ["Al", 1.38, 16.47, -0.07], ["Al", -1.35, 3.27, -4.44], ["Al", 0.07, 14.04, 5.36], ["Al", -0.14, 5.77, -7.9], ["Al", -0.06, 1.01, -0.72], ["Al", -0.16, 5.81, -5.31], ["Al", 1.46, 14.59, 2.19], ["Al", -1.41, 5.25, -2.41], ["Al", -1.3, 14.5, 2.13], ["Al", 1.42, 5.21, -2.04], ["Al", -5.27, 6.6, -8.86], ["Al", -2.43, 6.91, -4.38], ["Al", -2.57, 6.54, -8.85], ["Al", -5.4, 7.04, -4.32], ["Al", -3.96, 4.73, -4.27], ["Al", -3.83, 8.95, -8.02], ["Al", -3.82, 4.07, -1.21], ["Al", -3.85, 9.09, -5.48], ["Al", -2.43, 4.65, -6.64], ["Al", -5.26, 4.55, -6.77], ["Al", -2.49, 8.53, -2.0], ["Al", -1.38, 9.73, -8.78], ["Al", 1.34, 10.16, -4.39], ["Al", 1.29, 9.92, -8.9], ["Al", -1.28, 9.57, -4.54], ["Al", 0.14, 7.41, -3.34], ["Al", -0.06, 12.35, -8.07], ["Al", -0.1, 7.48, -0.64], ["Al", -0.08, 12.38, -5.41], ["Al", 1.19, 7.97, -6.61], ["Al", -1.33, 11.84, -2.24], ["Al", 1.61, 11.62, -2.08], ["Al", -10.03, 13.1, -4.53], ["Al", 1.51, 9.87, -0.02], ["Al", -1.29, 10.03, 4.4], ["Al", -3.91, 17.42, -12.43], ["Al", 0.03, 12.25, 0.74], ["Al", 0.16, 12.36, 3.44], ["Al", 1.35, 7.95, 2.28], ["Al", -1.36, 11.82, 6.52], ["Al", -1.39, 8.0, 2.06], ["Al", -10.02, 15.16, -2.4], ["Al", 2.47, 13.32, -8.92], ["Al", 5.21, 13.05, -4.45], ["Al", -2.48, 6.23, -0.04], ["Al", 2.46, 13.0, -4.46], ["Al", -3.57, 8.89, 0.74], ["Al", 3.8, 15.38, -5.15], ["Al", 5.06, 11.13, -6.41], ["Al", 2.48, 15.24, -2.46], ["Al", 2.41, 11.26, -6.73], ["Al", 5.22, 15.18, -2.28], ["Al", 2.47, 13.4, -0.06], ["Al", -6.25, 16.6, -4.52], ["Al", -6.18, 16.75, -9.02], ["Al", 2.55, 13.32, 4.39], ["Al", -7.54, 14.16, -3.86], ["Al", 3.9, 15.78, 0.88], ["Al", -7.58, 13.95, -1.13], ["Al", 3.93, 15.75, 3.53], ["Al", -6.22, 14.51, -6.74], ["Al", -9.03, 5.28, -10.9], ["Al", 2.5, 11.22, 2.08], ["Al", -6.25, 18.44, -2.22], ["Al", 6.24, 16.52, -0.03], ["Al", -2.5, 19.7, -4.48], ["Al", -2.42, 19.82, -8.94], ["Al", -5.17, 19.8, -4.49], ["Al", -3.77, 17.34, -3.59], ["Al", -3.93, 22.12, -8.02], ["Al", -3.84, 17.33, -0.89], ["Al", -3.93, 8.97, -14.23], ["Al", -2.42, 17.74, -6.8], ["Al", -5.31, 8.45, -10.91], ["Al", -5.17, 17.81, -6.76], ["Al", -2.54, 8.54, -11.12], ["Al", 2.37, 6.66, -8.87], ["Al", -6.36, 9.72, -13.34], ["Al", 5.02, 6.43, -8.83], ["Al", 2.42, 6.47, -4.37], ["Al", -7.7, 7.44, -12.08], ["Al", 3.74, 9.04, -7.99], ["Al", 3.62, 8.92, -5.24], ["Al", 2.49, 8.74, -2.37], ["Al", 2.36, 4.66, -6.63], ["Al", -6.39, 12.16, -10.99], ["Al", 2.38, 6.7, -0.01], ["Al", -6.25, 9.82, -4.63], ["Al", -6.27, 9.92, -8.83], ["Al", -9.0, 10.06, -4.44], ["Al", -8.25, 7.5, -3.66], ["Al", -7.46, 12.18, -8.05], ["Al", 0.19, 13.98, -9.99], ["Al", -7.41, 12.16, -5.4], ["Al", -6.31, 7.88, -6.83], ["Al", -9.0, 11.78, -2.26], ["Al", -9.06, 7.74, -6.58], ["Al", -6.12, 11.74, -2.33], ["Al", -1.37, 3.5, 0.0], ["Al", -10.14, 6.73, -8.85], ["Al", 6.08, 9.69, -4.35], ["Al", -4.05, 10.64, -12.16], ["Al", -0.08, 5.77, 1.35], ["Al", -3.74, 11.17, -9.29], ["Al", -3.64, 15.03, -13.35], ["Al", -2.56, 11.12, -15.63], ["Al", -5.41, 15.01, -11.04], ["Al", 6.09, 7.87, -6.7], ["Al", -5.21, 13.32, -8.89], ["Al", -2.42, 13.33, -4.46], ["Al", -2.37, 13.59, -9.04], ["Al", -5.08, 13.01, -4.55], ["Al", -3.71, 10.74, -3.59], ["Al", -3.79, 15.59, -8.03], ["Al", -3.73, 10.74, -0.96], ["Al", -3.82, 15.54, -5.34], ["Al", -2.38, 11.16, -6.6], ["Al", -5.15, 15.11, -2.38], ["Al", -2.41, 15.13, -2.21], ["Al", -8.93, 16.29, -0.07], ["Al", -6.35, 3.17, -4.49], ["Al", -6.24, 16.27, -0.07], ["Al", -1.51, 10.08, -13.27], ["Al", -0.12, 7.43, -12.37], ["Al", -7.69, 5.51, -8.12], ["Al", -0.07, 7.49, -9.68], ["Al", -7.57, 5.61, -5.25], ["Al", -6.21, 14.47, 2.17], ["Al", -1.38, 11.78, -11.04], ["Al", -1.42, 21.11, -6.64], ["Al", 1.34, 11.75, -11.23], ["Re", 3.8, 17.57, -4.05], ["Re", -3.76, 13.39, 2.23], ["Re", 3.8, 19.55, -2.22], ["Re", 0.03, 16.77, -6.71], ["Re", 0.0, 16.22, -2.27], ["Re", 0.06, 16.76, 2.19], ["Re", -0.03, 3.05, -2.19], ["Re", -5.13, 8.88, -2.36], ["Re", -3.95, 6.75, -6.57], ["Re", -3.85, 6.34, -2.31], ["Re", -1.55, 7.77, -6.69], ["Re", 0.05, 10.25, -6.67], ["Re", -0.06, 9.62, -2.15], ["Re", -1.32, 9.98, -0.01], ["Re", -3.69, 17.49, -9.58], ["Re", 0.07, 10.18, 2.16], ["Re", -3.83, 19.61, -11.14], ["Re", 3.81, 10.79, -3.59], ["Re", 3.86, 11.12, -0.33], ["Re", 3.81, 13.42, -6.66], ["Re", 3.8, 13.04, -2.23], ["Re", 3.86, 13.48, 2.13], ["Re", -7.59, 16.21, -2.31], ["Re", -3.75, 19.92, -6.76], ["Re", -3.87, 6.31, -11.08], ["Re", -7.7, 7.68, -9.28], ["Re", 5.27, 17.96, 2.21], ["Re", 3.66, 6.82, -6.63], ["Re", -7.6, 9.77, -11.08], ["Re", -7.81, 9.99, -6.71], ["Re", -7.59, 9.58, -2.34], ["Re", -2.54, 12.62, -13.38], ["Re", -2.68, 15.63, -10.87], ["Re", 7.49, 10.06, -6.5], ["Re", -3.73, 13.01, -11.16], ["Re", -5.06, 11.2, -6.78], ["Re", -3.75, 13.41, -6.76], ["Re", -3.75, 12.93, -2.29], ["Re", -7.64, 3.48, -6.69], ["Re", -0.1, 9.56, -11.06]]}, "notes_on_the_results": {"doubts": ["Even with no defects, the shaken crystal's atoms ended 0.09 Å (rms) from the sites that another functional gave, though it has no imaginary phonon in our other runs. ", "In the relaxation up to 6 of a cell's atoms on sites moved by over 0.6 Å, so many of its defects may have changed their form, and the name says only how they began."]}, "run_times": ["relaxations with the learned potential PET-MAD, and not DFT, 4 runs (196 atoms): 92 to 143 s each on 4 vCPUs (AMD EPYC).", "PBEsol relaxation, in VASP, 11 runs (196 atoms): 417 to 3,928 s each on 32 vCPUs (AMD EPYC, Intel Xeon).", "r²SCAN single point with optical matrix elements, in VASP, 6 runs (196 atoms): 1,756 to 3,983 s each on 32 vCPUs (AMD EPYC, Intel Xeon).", "PBEsol single point with optical matrix elements, in VASP, 6 runs (196 atoms): 966 to 1,829 s each on 32 vCPUs (AMD EPYC, Intel Xeon).", "LDA single point with optical matrix elements, in VASP, 6 runs (196 atoms): 743 to 1,859 s each on 32 vCPUs (AMD EPYC, Intel Xeon)."]}